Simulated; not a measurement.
{"formula": "BiPdS", "space_group": "P2_13", "property": "optical response and colour of a metal", "method": {"name": "r²SCAN", "program": "dft", "known_error": "In our tests on 21 metals, its reflectance near 633 nm missed the measured one by 4 percentage points in the median, but by 19 to 28 in copper, TiN and AuAl₂, and in an earlier test by 38 in VN."}, "notes": ["The spectrum is that of independent particles, without local fields or spin–orbit coupling. The free electrons' damping isn't calculated, but taken as 0.1 eV. The transitions between bands are smeared by 0.1 eV, and their lifetimes, which would smooth peaks and dips, are left out.", "A reflectance is a flat surface's at normal incidence, and the colour is that of its mirror reflection in daylight. They and ε are means over polarisations. The film is free-standing and has that mean ε, and the sunlight is AM1.5G. The sphere is far smaller than the wavelength, and a value for a range is a mean over photon energy. The dip is the lowest clear local minimum from 390 to 750 nm, and its place is only rough.", "The lowest plasmon is taken as the first energy at which ε₁ rises through zero with an ε₂ under 2, or under 5 if that zero is sharp. The strongest peak of energy loss can lie far higher. Over 8 eV ε₁ often grazes zero, so the plasmon can be many eV wide, and another zero could have counted. Its energy hasn't been tested against measurement."], "structure": {"cell": {"a": 6.347}, "sites": [["Bi", "4a", 0.1234, 0.1234, 0.1234], ["Pd", "4a", 0.7679, 0.7679, 0.7679], ["S", "4a", 0.3631, 0.3631, 0.3631]], "relaxed_in": "r²SCAN", "starting_structure": "a calculated one, made by putting other elements into a structure from the Materials Project or the Crystallography Open Database and relaxing it with the learned potential PET-OMat"}, "values": {"unscreened_plasma_energy_of_free_electrons_eV": 2.46, "lowest_plasmon_eV": 17.99, "interband_onset_eV": null, "reflectance_percent": {"450 nm": 42, "550 nm": 47, "633 nm": 49, "650 nm": 50}, "permittivity_at_633_nm": {"ε1": 3.7, "ε2": 18}, "dip_in_reflectance": {"wavelength_nm": 460, "reflectance_percent": 42}, "interband_ε2": {"0.5 eV": 67, "0.75 eV": 36, "1 eV": 21, "1.25 eV": 14, "1.5 eV": 22, "2 eV": 18, "3 eV": 17, "5 eV": 6.3}, "colour_CIELAB": {"L*": 74, "a*": 0, "b*": 4, "C*": 4}, "sunlight_absorbed_by_an_opaque_piece_percent": 49, "daylight_through_a_10_nm_film_percent": 27, "absorption_of_a_small_sphere_in_water_um2_per_um3": {"400 to 700 nm": 14, "700 to 1350 nm": 5.4}, "mean_interband_ε2_from_800_to_2500_nm": 29}, "ground_state": {"method": "r²SCAN", "program": "dft", "energy_above_hull_meV_per_atom": 0, "magnetic_order": "none"}, "notes_on_the_results": {"notes": ["The mean ε₁ first rises through zero at 0.27 eV, but with an ε₂ of 51 that is too damped to count as a plasmon. The lowest zero that is sharp, or has little loss, is the plasmon at 17.99 eV.", "Up to 8 eV, the mean ε₂ of the transitions between bands has local peaks of 69 at 0.5 eV, 24 at 1.6 eV, 17 at 3.1 eV and 5.7 at 7.1 eV. It is already over 1 at 0.3 eV, the lowest energy that is looked at, so no onset is given. A clear window, in which it stays under 1 just above the plasmon, is looked for only where the plasmon lies under 5 eV.", "Between 0.5 and 5 eV, a small sphere of it in water absorbs with its most prominent peak at 1.11 eV, where its cross-section for each volume is 7.2 μm² per μm³ and ε is 2.1 + 14i. By 5 eV that cross-section has risen further, to 83. The sphere's plasmon needs ε₁ near −3.5 and a small ε₂."]}, "run_times": {"this_property": ["r²SCAN single point with independent-particle optics (12 atoms, 250 k-points, 173 bands, k·p interpolation between the k-points): 99 s on 4 vCPUs (AMD EPYC)."]}}